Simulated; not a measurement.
{"formula": "RhPdPt6", "space_group": "P4/mmm", "property": "magnetocrystalline anisotropy and orbital moments", "method": {"name": "r²SCAN with spin–orbit coupling, in the projected form, by second variation, summed by tetrahedra, without the spins' canting", "program": "dft", "known_error": "On 20 ferromagnetic metals in our tests, given their measured structures and orders, it had the measured easy direction for 16 and the anisotropy constant within a factor of two for 10, but another order can reverse its sign. r²SCAN has no unique form for spins that can tilt. On 60 random magnets with small cells, in the DFT code but with smearing, older PAW data and coarser k-meshes, the spin–orbit part in its multicollinear form, which we trust less, differed from the projected form's by a median of 21%, and had the other sign for 6."}, "notes": ["With so heavy an element, second variation can be a third off a self-consistent result.", "The anisotropy is for 0 K, and includes the dipolar energy. We haven't tested the orbital moments against measurements.", "An element's sites are numbered as they come in the structure.", "The remaining notes are on the crystal's structure and ground state.", "The magnetic orders were compared without spin–orbit coupling, which is strong on Rh, and can change which is lowest.", "r²SCAN can give a metal moments that are too large, or that the real one lacks, and can choose the wrong order."], "caution": "The crystal's structure or ground state is in some doubt; see the notes after the results.", "structure": {"cell": {"a": 3.922, "c": 7.859}, "sites": [["Rh", "1a", 0, 0, 0], ["Pd", "1b", 0, 0, 0.5], ["Pt", "1c", 0.5, 0.5, 0], ["Pt", "1d", 0.5, 0.5, 0.5], ["Pt", "4i", 0, 0.5, 0.247]], "relaxed_in": "r²SCAN", "starting_structure": "a calculated one from the Alexandria database"}, "values": {"anisotropy_constant_MJ_per_m3": -2.58, "anisotropy_energy_meV_per_magnetic_atom": -1.9, "easy_plane_at_right_angles_to": "c", "direction_is_clear_of_the_k_point_error": true, "field_that_turns_it_out_of_the_plane_T": 17, "spin_magnetisation_T": 0.39, "orbital_moments_μB": {"spins along c": {"Rh": 0.008, "Pd": -0.011, "Pt1": 0.11, "Pt2": 0.121, "Pt3": 0.09}, "spins along a": {"Rh": 0.034, "Pd": -0.029, "Pt1": 0.087, "Pt2": 0.109, "Pt3": 0.097}}}, "ground_state": {"method": "r²SCAN", "program": "dft", "energy_above_hull_meV_per_atom": 0, "magnetic_order": "ferromagnetic"}, "notes_on_the_results": {"notes": ["Spin–orbit coupling is added to the collinear state by second variation. In r²SCAN the spin moments within atomic spheres are Rh 1.23, Pd 0.34, Pt1 0.46, Pt2 0.45, Pt3 0.43 μB. The magnetic atoms are taken to be those of Rh.", "The spins lie in the plane at right angles to c. Along c they cost 1.95 meV per magnetic atom more, so K = −2.58 MJ/m³, to within about 0.25 from the k-points and how they are summed.", "In meV per magnetic atom, the energy along a less that along c is made of −1.57 from spin–orbit coupling in second variation with smearing, −0.38 from removing the smearing and +0.00 from the dipolar fields between the atoms (without a sample's shape). Half the change in each element's spin–orbit energy is Rh +0.55, Pd +0.67, Pt −1.86. That splits what two elements cause together equally between them, and would add up to the first part if second order were exact. Here the shares add up to −0.65, which is far from it, so they are at best a rough guide to which element causes the anisotropy.", "Orbital moments are means over a site's atoms, projected on orthogonalised (Löwdin) atomic orbitals, in second variation, and positive where parallel to the atom's spin.", "As a magnet it has no easy axis, and so no magnetic hardness.", "The dipolar part is summed over the spin density of the run without spin–orbit coupling. It leaves out each atom's field on itself, taking an atom to be all the points that lie nearest to it.", "In its projected form, r²SCAN sees the spin density only along the direction that is being tested, so a tilt of the spins away from that direction has no exchange field. Symmetry lets the spins cant when they lie along some of these directions. The projected form leaves out the energy of that canting, which can exceed the whole anisotropy, and reverse its sign.", "By the DFT code's own check, second variation's spin–orbit part may be off even in sign, through terms of higher order in the coupling or too coarse a k-mesh.", "The finest k-mesh has 11,664 points. The directions' energies are summed on it by tetrahedra, which have no smearing but converge more slowly with the k-mesh. The density, the spin and orbital moments and the elements' shares have a Gaussian smearing of 0.1 eV. The PAW data and the cutoff, of 627 eV, are the defaults of the DFT code.", "The remaining notes are on the crystal's structure and ground state.", "Spin–orbit coupling takes the ground state's density of states at the Fermi level from 1.17 to 1.43 per eV per atom. So large a change may come from a sharp peak, and is then unreliable."]}, "run_times": {"this_property": ["r²SCAN single point (8 atoms, 432 k-points, spin-polarised): 77 s on 4 vCPUs (Intel Xeon).", "NumPy and SciPy, dipolar sum over the spin density: 8 s on 4 vCPUs (Intel Xeon).", "r²SCAN single point with force-theorem magnetic anisotropy, continued from the converged state, 2 runs (8 atoms, 432 k-points, spin-polarised): 7.6 min (3,456-point k-mesh for the non-self-consistent bands) and 16 min (11,664-point k-mesh for the non-self-consistent bands) on 4 vCPUs (Intel Xeon).", "Together these used 99 vCPU-minutes."]}}